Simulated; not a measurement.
{"formula": "Sr2Bi2O2Se3", "space_group": "C2/m", "property": "electronic permittivity and Born charges", "method": {"name": "HSE06 perturbation theory, with the ions held, on the structure from r²SCAN", "program": "dft", "known_error": "In our tests of HSE06 on 19 crystals without moments, the electronic permittivity was typically 2% from the measured one, and at worst 35% too low."}, "notes": ["Those differ slightly, which adds to the error of any difference between the runs, and can by itself fail a check.", "The indices and the reflectance, at normal incidence, hold well below the gap and above the vibrations, and the polarisability is by Clausius and Mossotti's relation. A single permittivity is a mean over directions, and the single index and the reflectance follow from the mean electronic permittivity. The principal indices are listed lowest first, and the birefringence is their spread.", "Tensors have x along a and y in the plane of a and b, and a Born tensor is that of the atom at its site's listed position, with a row for each direction of the field. An element's sites are numbered in the structure's order.", "The structure's stability wasn't tested in HSE06.", "The values leave out spin–orbit coupling.", "The remaining notes are on the crystal's structure and ground state.", "Without spin–orbit coupling, the gap in r²SCAN of a compound of Pb, Bi or Po can be far wider than the real one, as it is in PbTe and Bi₂Te₃.", "With spin–orbit coupling a gap in r²SCAN is usually too narrow, so it needn't be nearer the real one than the gap without."], "caution": "Some of these results are doubtful; see the notes after them.", "values": {"electronic_permittivity": 8.24, "refractive_index": 2.87, "principal_refractive_indices": [2.194, 3.019, 3.285], "birefringence": 1.091, "reflectance_below_the_gap": 0.234, "electronic_polarisability_Å3_per_formula_unit": 37.7, "electronic_permittivity_tensor": [[7.49, 0, 2.08], [0, 10.8, 0], [2.08, 0, 6.44]], "born_charges_e": [{"site": "Sr", "mean": 2.94, "tensor": [[2.67, 0, 0.63], [0, 2.77, 0], [0.08, 0, 3.37]]}, {"site": "Bi", "mean": 4.64, "tensor": [[4.12, 0, 0.63], [0, 6.73, 0], [0.88, 0, 3.08]]}, {"site": "O", "mean": -2.54, "tensor": [[-2.33, 0, 0.46], [0, -2.23, 0], [0.74, 0, -3.07]]}, {"site": "Se1", "mean": -3.53, "tensor": [[-3.45, 0, -1.17], [0, -4.94, 0], [-1.75, 0, -2.19]]}, {"site": "Se2", "mean": -3.28, "tensor": [[-2.74, 0, -1.13], [0, -4.81, 0], [-0.82, 0, -2.28]]}]}, "structure": {"cell": {"a": 13.566, "b": 4.101, "c": 9.581, "beta": 123.17}, "sites": [["Sr", "4i", 0.1069, 0, 0.3977], ["Bi", "4i", 0.3086, 0, 0.8624], ["O", "4i", 0.3126, 0, 0.6479], ["Se", "2a", 0, 0, 0], ["Se", "4i", 0.3714, 0, 0.2858]], "relaxed_in": "r²SCAN", "starting_structure": "a measured one from the Crystallography Open Database"}, "ground_state": {"method": "r²SCAN", "program": "dft", "energy_above_hull_meV_per_atom": 0, "magnetic_order": "none"}, "notes_on_the_results": {"notes": ["Where the gap without exact exchange is narrow or closed, as it is here, HSE06's electronic permittivity can be far off. In our test on PbS, as HSE06 relaxed it, it was 24% too low.", "The remaining notes are on the crystal's structure and ground state.", "The crystal's relaxation began in space group P2_1/c with 18 atoms in the primitive cell, and ended within 0.03 Å of the higher symmetry of space group C2/m."]}, "run_times": {"this_property": ["HSE06 single point (9 atoms, 24 k-points): 13 s on 16 vCPUs (AMD EPYC).", "HSE06 DFPT permittivity and Born charges with their ground state (9 atoms, 24 k-points): 10 min on 16 vCPUs (AMD EPYC).", "HSE06 DFPT permittivity and Born charges with their ground state (9 atoms, 81 k-points, 576-point k-mesh for the field's response in a reduced basis, 12-point k-mesh for the exact exchange in that response): 30 min on 32 vCPUs (AMD EPYC).", "r²SCAN DFPT permittivity and Born charges with their ground state (9 atoms, 24 k-points): 2.3 min on 4 vCPUs (AMD EPYC).", "r²SCAN DFPT permittivity and Born charges with their ground state (9 atoms, 81 k-points, 375-point k-mesh for the density and further k-points of its own for the field's response): 2.3 min on 16 vCPUs (AMD EPYC).", "Together these used 20 vCPU-hours."]}}